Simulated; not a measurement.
{"formula": "Al(SeH)Se", "space_group": "Pm", "property": "relaxed structure and formation energy", "method": {"name": "r²SCAN+rVV10", "program": "dft", "known_error": "On molecular and organic crystals with hydrogen in our tests, none with a Hubbard U, it put 14 formation energies 0.1 eV per atom below their measured enthalpies, and made volumes 5% too small, on average. Its competing phases and elements may have used any of our builds. Put on one zero, their energies agreed within 0.13 meV per atom in nine of ten, but about one magnetic run in fifty ended in another state."}, "notes": ["A learned potential took the relaxation's first steps, and DFT finished it. No distortion of lower symmetry was looked for, except any that an order of spins or orbitals brings, so the crystal may be unstable against one.", "The hull is built from a list of measured and predicted phases of these elements, in the same method. Most of those were relaxed by a learned potential and then loosely by DFT, which in a few left the potential's cell as it was.", "The formation energy leaves out zero-point energy, which matters with so much hydrogen.", "A label such as H1 counts that element's sites, in the structure's order.", "The formation energy is relative to fcc Al, H₂ molecules and trigonal Se.", "Our list of phases has no other structure of this formula, so none was compared.", "The gap in r²SCAN+rVV10 is typically 20 to 30% too narrow, by our tests."], "structure": {"cell": {"a": 5.387, "b": 6.082, "c": 5.359, "beta": 89.91}, "sites": [["Al", "2c", 0, 0.2499, 0], ["H", "1a", 0.0827, 0, 0.5503], ["H", "1b", 0.4617, 0.5, 0.0444], ["Se", "1a", 0.2715, 0, 0.7614], ["Se", "1a", 0.7739, 0, 0.2484], ["Se", "1b", 0.2642, 0.5, 0.2474], ["Se", "1b", 0.7798, 0.5, 0.7479]], "relaxed_in": "r²SCAN+rVV10", "before_relaxation": {"source": "a calculated one from the Open Quantum Materials Database", "space_group": "Pm", "cell": {"a": 5.572, "b": 6.152, "c": 5.58, "beta": 90.15}, "sites": [["Al", "2c", 0, 0.25, 0], ["H", "1a", 0.0667, 0, 0.5509], ["H", "1b", 0.4615, 0.5, 0.0325], ["Se", "1a", 0.2532, 0, 0.7595], ["Se", "1a", 0.793, 0, 0.2518], ["Se", "1b", 0.2648, 0.5, 0.2298], ["Se", "1b", 0.771, 0.5, 0.7674]]}}, "values": {"formation_energy_eV_per_atom": -0.615, "energy_above_hull_meV_per_atom": 12, "cohesive_energy_eV_per_atom": 3.49, "band_gap_eV": 3.29, "gap_is_direct": false, "least_direct_gap_eV": 3.47, "density_g_per_cm3": 3.52, "volume_Å3_per_atom": 21.94, "magnetic_order": "none", "dimensions_of_bonding": 1, "is_polar": true, "nearest_neighbours_Å": {"H–Se": 1.52, "Al–Se": 2.36}, "neighbours": {"Al": "4 Se (2 at 2.36 and 2 at 2.47 Å) [AlSe₄ tetrahedron, angles 102 to 119°]", "H1 and H2": "1 Se at 1.52 Å, facing 1 Se at 2.32 to 2.34 Å (Se–H···Se 176 to 177°)", "Se1 and Se3": "1 H at 1.52 Å and 2 Al at 2.47 Å (Al–Se–Al 76°)", "Se2 and Se4": "1 H at 2.32 to 2.34 Å (bonded to another atom) and 2 Al at 2.36 Å (Al–Se–Al 80°)"}, "shortest_distances_of_other_pairs_Å": {"Al–Al": 3.04}, "lowest_mixture_of_other_formulas": [{"formula": "Al2Se3", "space_group": "Pnma", "share_of_atoms": 0.625, "formation_energy_eV_per_atom": -0.996, "structure_is_by_analogy": true}, {"formula": "H2Se", "space_group": "Pbcm", "share_of_atoms": 0.375, "formation_energy_eV_per_atom": -0.012, "structure_is_by_analogy": true}], "energy_above_that_mixture_meV_per_atom": 12}, "notes_on_the_results": {"notes": ["Through its 4 Se, Al shares edges with 2 Al.", "The strongest bonds, judged by their lengths, form chains, and the shortest contact between those is H–Se at 2.32 Å. Between atoms other than H it is Se–Se at 3.74 Å.", "The Al₂Se₃ in the mixture lies 5 meV per atom below a measured form, which is in space group Cc (COD 2310488).", "No moments survive from a start with parallel spins.", "The band gap is indirect, from a point near k = (0.5, 0.42, 0.5) to Γ. The least direct gap lies at Γ. Here k is in the reciprocal axes of the conventional cell."]}, "run_times": {"relaxation_and_ground_state": ["The learned potential PET-MAD, first guess at the structure, which DFT may not use (8 atoms): 11 s on 4 vCPUs (Intel Xeon).", "r²SCAN+rVV10 single point (8 atoms, 54 k-points, spin-polarised): 7 s on 16 vCPUs (Intel Xeon).", "r²SCAN+rVV10 relaxation, 2 runs (8 atoms): 13 s (54 k-points, 9 steps) and 27 s (200 k-points, 6 steps) on 4 vCPUs (Intel Xeon 6975P-C).", "r²SCAN+rVV10 single point with band energies (8 atoms, 54 k-points, bands at 130 k-points): 7 s on 16 vCPUs (Intel Xeon).", "r²SCAN+rVV10 single point with band energies, 2 runs (8 atoms, 54 k-points): 6 s (bands at 21 k-points) and 9 s (bands at 9 k-points) on 4 vCPUs (Intel Xeon 6975P-C).", "Together these used 8.1 vCPU-minutes."]}}